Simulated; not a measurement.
{"title": "BH₂* → BH* + H*, at the two atoms of one dimer (Si–BH₂ and Si–H) on Si(001)-2×1, with one C atom just under the site", "sort": "decomposition of an adsorbed fragment", "process": "epitaxy on Si from the vapour, or its doping, pretreatment or contamination", "equation": "BH₂* → BH* + H*", "surface": "Si(001)-2×1, with one C atom just under the site: rows of dimers, eight to a cell. It is clean but for the reacting site. The site is the two atoms of one dimer (Si and Si), of which the first bears BH₂ and the second H. In the equation, * marks a group on the surface.", "series": [{"series": "decomposition of an adsorbed fragment, as a guest atom changes (reaction: BH₂* → BH* + H*; crystal: Si; face: (001)-2×1; cover of the other sites: none; other atom's group: H; at the two atoms of one dimer (Si–BH₂ and Si–H))", "what_changes": "a guest atom", "here": "with one C atom just under the site"}, {"series": "decomposition of an adsorbed fragment, as the reaction changes (crystal: Si; face: (001)-2×1; cover of the other sites: none; site: the two atoms of one dimer; other atom's group: H; a guest atom: with one C atom just under the site)", "what_changes": "the reaction", "here": "BH₂* → BH* + H*, at the two atoms of one dimer (Si–BH₂ and Si–H)"}], "method": {"slab": "The slab has 7 atomic layers, and was built at the bulk's r²SCAN+rVV10 lattice constants. Its lowest two layers are held, as is the underside's ending of H. The top's reconstruction and cover were chosen, and weren't tested against others. For this record DFT relaxed all but the 64 held atoms of the slab's 148 (BSi₁₁₁CH₃₅), in a periodic cell of 15.37 by 15.37 Å at 90° (2.36 nm²) that is 25 Å high.", "dft": "Plane-wave PAW DFT in our DFT code, with a cutoff of 510 eV (around which the plane waves fade out), the single k-point (0.25, 0.25), Gaussian smearing of 0.02 eV and a dipole correction. Structures were converged on r²SCAN+rVV10's own forces, to 0.03 eV/Å unless a doubt says otherwise, by our optimiser, in which a learned potential only chooses the next point. Each energy is then a single point with a search for lower electronic states, magnetic ones included. The values in HSE06-D3(BJ), rev-vdW-DF2 and RPBE are such single points on r²SCAN+rVV10's structures, and not those methods' own minima or saddles. RPBE has no dispersion term, so can put a state that dispersion binds, as it does a large adsorbed molecule, far too high.", "search": "Paths were searched with the potential PET-MAD (PET-MAD-S 1.6, learned from r²SCAN without spin), with D3(BJ) added. From 13 choices of reacting atoms it relaxed 128 poses with the bonds half made, tried to climb from 17 of them to saddles, and drove the bonds from 10 other starts, and found 9 paths, repeats included. The choices were of these sorts: the group's H moves to a surface Si atom that is two bonds from its site, and its B atom bonds to a surface Si atom that is bonded to its site; the group's H moves to a surface Si atom that is two bonds from its site, and its B atom bonds to a surface Si atom that is two bonds from its site; the group's H moves to a surface Si atom that is two bonds from its site, and its B atom bonds to a surface Si atom that is three or more bonds from its site; the group's H moves to a surface Si atom that is three or more bonds from its site, and its B atom bonds to a surface Si atom that is bonded to its site; the group's H moves to a surface Si atom that is three or more bonds from its site, and its B atom bonds to a surface Si atom that is two bonds from its site; the group's H moves to a surface Si atom that is three or more bonds from its site, and its B atom bonds to a surface Si atom that is three or more bonds from its site. 3 of the lowest paths were then tried in DFT. The record gives one that runs downhill from the gas if there is one, and otherwise the lowest, preferring those without side reactions. Each saddle has a negative curvature in DFT, and was followed down on both sides. A lower path, or another reaction altogether, may exist.", "zero_point_terms": "They are harmonic, from the vibrations of 10 atoms at and around the reacting bonds, with all the others held. Each is for r²SCAN+rVV10's own states, and needn't suit a method whose value is between others.", "warnings": "The optimiser's points go through the program's interface for dynamics, which can warn of a trajectory's energy whenever the search jumps to an unrelated structure. A real change of electronic state at a given structure shows against its single point, and is then listed as a doubt."}, "known_errors": ["This sort of step missed our check against measurements. Against a barrier that we estimated from the measured lifetime of SiH₃ on Si(001) and an assumed prefactor, with zero-point terms added and the lowest of our mechanisms, r²SCAN+rVV10 was 0.34 eV too low (36% of its size). On the same structures the error was 0.34 eV (37%) in HSE06-D3(BJ), 0.53 eV (56%) in rev-vdW-DF2, 0.40 eV (43%) in RPBE.", "In 94 random steps of this kind, a second search with two to four times the tries found a path more than 0.1 eV lower, or one with no barrier, in 6, where barriers averaged 1.0 eV. Six slower ones hadn't ended, and neither search can find a mechanism that wasn't among its routes.", "On our structures, mostly of non-metals, VASP's single points repeated 133 of r²SCAN+rVV10's barriers to 0.008 eV on average (1% of their mean size), and 159 reaction energies to 0.012 eV (1%). A finer k-mesh moved such values by under 0.01 eV on average (under 1%), and by 0.17 eV at most.", "Energies are electronic ones, extrapolated to no smearing, with no zero-point, thermal or entropy terms and no spin–orbit coupling. They hold for this slab and coverage, and the slab's size wasn't varied for this case."], "doubts": ["Some of these results are doubtful; see the notes after them."], "reacting_bonds": {"site_and_mechanism": "the group's H moves to a surface Si atom that is three or more bonds from its site, and its B atom bonds to a surface Si atom that is two bonds from its site", "bonds_to_form": ["H147–Si8", "B146–Si7"], "bonds_to_break": ["B146–H147"]}, "outcome": "One saddle was found on the path.", "values": [{"quantity": "barrier", "definition": "The energy of the saddle less that of the surface before the step.", "eV": {"r²SCAN+rVV10": 0.87, "HSE06-D3(BJ)": 0.93, "rev-vdW-DF2": 0.86, "RPBE": 0.87}, "agreement": "The slab's 3 methods with dispersion span 0.07 eV, or 8% of r²SCAN+rVV10's value.", "zero_point_term_to_add_eV": {"r²SCAN+rVV10": -0.08}}, {"quantity": "reverse barrier", "definition": "The energy of the saddle less that of the path's end.", "eV": {"r²SCAN+rVV10": 1.11, "HSE06-D3(BJ)": 1.09, "rev-vdW-DF2": 1.01, "RPBE": 1.03}, "agreement": "The slab's 3 methods with dispersion span 0.10 eV, or 9% of r²SCAN+rVV10's value.", "zero_point_term_to_add_eV": {"r²SCAN+rVV10": -0.06}}, {"quantity": "reaction energy", "definition": "The energy of the path's end less that of the surface before the step. It's negative where the step releases energy. The product is the minimum in which this path ends, and may not be the lowest.", "eV": {"r²SCAN+rVV10": -0.24, "HSE06-D3(BJ)": -0.16, "rev-vdW-DF2": -0.15, "RPBE": -0.16}, "agreement": "The slab's 3 methods with dispersion agree on the sign, and span 0.09 eV, or 38% of r²SCAN+rVV10's value. RPBE, without dispersion, has the same sign as r²SCAN+rVV10.", "zero_point_term_to_add_eV": {"r²SCAN+rVV10": -0.02}}], "rate_constants": {"about": "log₁₀ of rates in s⁻¹ over one saddle at one site, by harmonic transition-state theory. Each takes its method's energies, and r²SCAN+rVV10's quantum vibrations of the atoms that the zero-point terms cover, with those under 50 cm⁻¹ raised to that. The spread is that of the methods with dispersion. It isn't the whole error, since tunnelling, other paths, anharmonic motion and the other atoms' entropy are left out. None is given where a barrier is too low for the theory, or from a molecule that the method binds by under 3kT. They haven't been checked against measurements, and aren't rates of growth or etching.", "tables": [{"of": "From the surface before the step over the saddle.", "rates": [{"celsius": 400, "log10_per_second": {"r²SCAN+rVV10": 6.6, "HSE06-D3(BJ)": 6.2, "rev-vdW-DF2": 6.6, "RPBE": 6.6}, "spread_in_decades": 0.4}, {"celsius": 600, "log10_per_second": {"r²SCAN+rVV10": 8.0, "HSE06-D3(BJ)": 7.7, "rev-vdW-DF2": 8.0, "RPBE": 8.0}, "spread_in_decades": 0.3}, {"celsius": 800, "log10_per_second": {"r²SCAN+rVV10": 8.9, "HSE06-D3(BJ)": 8.6, "rev-vdW-DF2": 8.9, "RPBE": 8.9}, "spread_in_decades": 0.3}, {"celsius": 1000, "log10_per_second": {"r²SCAN+rVV10": 9.5, "HSE06-D3(BJ)": 9.3, "rev-vdW-DF2": 9.5, "RPBE": 9.5}, "spread_in_decades": 0.2}]}, {"of": "Backwards from the path's end over the saddle.", "rates": [{"celsius": 400, "log10_per_second": {"r²SCAN+rVV10": 4.8, "HSE06-D3(BJ)": 5.0, "rev-vdW-DF2": 5.6, "RPBE": 5.5}, "spread_in_decades": 0.8}, {"celsius": 600, "log10_per_second": {"r²SCAN+rVV10": 6.7, "HSE06-D3(BJ)": 6.8, "rev-vdW-DF2": 7.3, "RPBE": 7.2}, "spread_in_decades": 0.6}, {"celsius": 800, "log10_per_second": {"r²SCAN+rVV10": 7.8, "HSE06-D3(BJ)": 8.0, "rev-vdW-DF2": 8.3, "RPBE": 8.2}, "spread_in_decades": 0.5}, {"celsius": 1000, "log10_per_second": {"r²SCAN+rVV10": 8.6, "HSE06-D3(BJ)": 8.7, "rev-vdW-DF2": 9.0, "RPBE": 9.0}, "spread_in_decades": 0.4}]}]}, "notes": ["A separate search over sites and conformers found no product of this equation alone that lies more than 0.05 eV below this path's.", "HSE06-D3(BJ)'s values are less sure, since the program warned of the surface before the step, the saddle and the path's end (dispersion reference change)."], "states": {"about": "All of these are r²SCAN+rVV10's, unless a key names another method. An atom's number is its place in the cell, and a bonded neighbour is any atom within about 1.3 times the sum of the covalent radii, which at a saddle can be a mere contact. Energies count from the surface before the step, with any arriving gas far away. An imaginary wavenumber is from DFT's curvature along a direction that the optimiser's model gave, so its size is a lower limit. Stiff vibrations are the harmonic ones above 1300 cm⁻¹, of the atoms around the reacting bonds alone. Bader's charges are left out where their basins were doubtful, and on a slab with covalent bonds between like atoms, where their signs can mislead. Löwdin's are on another scale, and are too positive by the electrons that their orbitals miss, as their mean shows. A slab's gap and edges are those of the whole thin slab at its k-points, surface states and underside included, so they aren't the material's own. Those points omit Γ, so they can overstate even the slab's gap, and serve only to compare states. The dipole is the whole cell's, and is positive where its positive end is on top.", "in_order": [{"state": "the surface before the step", "is": "a minimum", "energy_eV": 0.0, "lengths_Å": {"H147–Si8": 4.84, "B146–Si7": 2.06, "B146–H147": 1.22}, "stiff_vibrations_per_cm": [2403, 2599], "bonded_neighbours_Å": {"Si7": "C23 1.96, B146 2.06, Si8 2.45, Si19 2.47", "Si8": "Si24 2.27, Si20 2.33, Si7 2.45", "B146": "H148 1.20, H147 1.22, Si7 2.06, Si11 2.07", "H147": "B146 1.22"}, "loewdin_charges_e": {"Si7": 0.49, "Si8": 0.2, "B146": -0.63, "H147": 0.06, "mean of all atoms": 0.04}, "gap_eV": {"r²SCAN+rVV10": 0.53, "HSE06-D3(BJ)": 0.89}, "band_edges_from_the_vacuum_eV": {"r²SCAN+rVV10": {"highest_filled": -5.34, "lowest_empty": -4.81}, "HSE06-D3(BJ)": {"highest_filled": -5.49, "lowest_empty": -4.61}}, "dipole_e_Å": -0.39}, {"state": "the path's start", "is": "a minimum", "energy_eV": 0.0, "lengths_Å": {"H147–Si8": 4.27, "B146–Si7": 2.06, "B146–H147": 1.2}}, {"state": "the saddle", "is": "a saddle", "energy_eV": 0.87, "lengths_Å": {"H147–Si8": 1.8, "B146–Si7": 2.02, "B146–H147": 1.42}, "angles_deg": {"B146–H147–Si8": 110, "H147–B146–Si7": 98}, "imaginary_wavenumber_per_cm": 192, "stiff_vibrations_per_cm": [1325, 2609], "bonded_neighbours_Å": {"Si7": "C23 1.94, B146 2.02, Si8 2.33, Si19 2.39", "Si8": "H147 1.80, Si24 2.31, Si7 2.33, Si20 2.45", "B146": "H148 1.19, H147 1.42, Si7 2.02, Si11 2.16", "H147": "B146 1.42, Si8 1.80"}, "loewdin_charges_e": {"Si7": 0.42, "Si8": 0.24, "B146": -0.48, "H147": 0.04, "mean of all atoms": 0.04}, "gap_eV": {"r²SCAN+rVV10": 0.62, "HSE06-D3(BJ)": 0.99}, "dipole_e_Å": -0.24}, {"state": "the path's end", "is": "a minimum", "energy_eV": -0.24, "lengths_Å": {"H147–Si8": 1.49, "B146–Si7": 2.03, "B146–H147": 3.57}, "stiff_vibrations_per_cm": [2158, 2673], "bonded_neighbours_Å": {"Si7": "C23 1.96, B146 2.03, Si8 2.47, Si19 2.47", "Si8": "H147 1.49, Si24 2.32, Si20 2.38, Si7 2.47", "B146": "H148 1.19, Si7 2.03, Si11 2.03", "H147": "Si8 1.49"}, "loewdin_charges_e": {"Si7": 0.41, "Si8": 0.16, "B146": -0.26, "H147": -0.04, "mean of all atoms": 0.04}, "gap_eV": {"r²SCAN+rVV10": 0.61, "HSE06-D3(BJ)": 0.98}, "dipole_e_Å": -0.18}]}, "structures": {"about": "Positions in Å of the reacting groups and the atoms that hold them, with the vacuum along +z. The slab is periodic in its plane, so two bonded atoms may be printed a cell apart. The minima and saddles are r²SCAN+rVV10's.", "the path's start": "Si7 8.15 4.45 14.72; Si8 10.53 3.90 14.49; Si11 8.17 7.15 14.72; Si19 7.68 2.18 13.85; Si20 11.41 1.85 13.85; C23 7.87 5.79 13.31; Si24 11.44 5.78 13.59; B146 7.52 5.79 16.14; H147 7.90 5.78 17.27; H148 6.31 5.76 15.97", "the saddle": "Si7 8.16 4.28 14.48; Si8 10.46 4.07 14.71; Si11 8.40 7.05 14.73; Si19 7.67 2.05 13.76; Si20 11.34 1.91 13.93; C23 7.87 5.78 13.29; Si24 11.40 5.82 13.52; B146 8.64 5.39 16.10; H147 10.02 5.06 16.14; H148 8.34 5.30 17.25", "the path's end": "Si7 8.25 4.40 14.65; Si8 10.67 3.96 14.89; Si11 8.22 7.18 14.64; Si19 7.72 2.14 13.82; Si20 11.34 1.94 13.83; C23 7.92 5.78 13.29; Si24 11.39 5.76 13.62; B146 7.93 5.79 16.10; H147 11.04 4.05 16.33; H148 7.82 5.79 17.28"}, "notes_on_the_results": {"doubts": ["As relaxed, the surface differs from the surface as it was built and described: it has gained 1 Si–B bond."]}, "run_times": ["relaxations with the learned potential PET-MAD and D3(BJ) (148 atoms): 110 s on 8 vCPUs (AMD EPYC).", "r²SCAN+rVV10 relaxation in our DFT code, with the learned potential PET-MAD choosing the steps, 17 runs (148 atoms): 72 to 1,132 s each on 16 vCPUs (AMD EPYC, Intel Xeon).", "r²SCAN+rVV10 single point in our DFT code, with a search for lower electronic states, 23 runs (148 atoms): 146 to 810 s each on 16 vCPUs (AMD EPYC, AMD EPYC 9755, Intel Xeon).", "search for the step's paths with the learned potential PET-MAD and D3(BJ) (148 atoms): 2,089 s on 16 vCPUs (Intel Xeon).", "r²SCAN+rVV10 search for saddles and their ends in our DFT code, with the learned potential PET-MAD choosing the steps, 2 runs (148 atoms): 1,168 to 1,362 s each on 16 vCPUs (Intel Xeon).", "rev-vdW-DF2 single point in our DFT code, with a search for lower electronic states (148 atoms): 60 s on 16 vCPUs (AMD EPYC).", "RPBE single point in our DFT code, with a search for lower electronic states (148 atoms): 140 s on 16 vCPUs (Intel Xeon).", "HSE06-D3(BJ) single point in our DFT code, with a search for lower electronic states (148 atoms): 27 s on one H200.", "rev-vdW-DF2 single points on 2 structures in our DFT code, with a search for lower electronic states, 2 runs (148 atoms): 163 to 196 s each on 16 vCPUs (AMD EPYC, Intel Xeon).", "RPBE single points on 2 structures in our DFT code, with a search for lower electronic states, 2 runs (148 atoms): 127 to 296 s each on 16 vCPUs (AMD EPYC, Intel Xeon).", "HSE06-D3(BJ) single points on 2 structures in our DFT code, with a search for lower electronic states (148 atoms): 47 s on one H200.", "r²SCAN+rVV10 force constants by finite differences in our DFT code, 5 runs (148 atoms): 576 to 1,452 s each on 16 vCPUs (AMD EPYC, Intel Xeon).", "HSE06-D3(BJ) single points on 2 structures in our DFT code, with a search for lower electronic states (148 atoms): 46 s on one H100.", "search for the lowest product with the learned potential PET-MAD and D3(BJ) (148 atoms): 410 s on 16 vCPUs (Intel Xeon)."]}